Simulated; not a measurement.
{"defect": "a vacancy of N", "place": "0.7 Å into the Al₀.₂₅Ga₀.₇₅N from interface 2, the N face, (000-1), of Al₀.₂₅Ga₀.₇₅N under SiO₂", "stack": "SiO₂ on the polar faces of Al₀.₂₅Ga₀.₇₅N", "series": ["the N vacancy in a stack of SiO₂ on the polar faces of Al₀.₂₅Ga₀.₇₅N, by its depth at interface 2, the N face, (000-1), of Al₀.₂₅Ga₀.₇₅N under SiO₂"], "model": "The clean cell has 266 atoms and is 11.5 × 11.5 Å in the plane. It repeats 12 Å of Al₀.₂₅Ga₀.₇₅N and 13 Å of amorphous SiO₂, with no vacuum. In the plane the Al₀.₂₅Ga₀.₇₅N has r²SCAN's lattice constant of GaN (a = 3.184 Å). About a quarter of each plane's cations are Al, at random, but its band edges are an ordered alloy's. The film is one small, fully bonded network of about 2.3 g/cm³, which stands in for the glass. Interface 1 has nine Ga–O and three Al–O bonds to the film. Interface 2 has seven N–Si and four N–Ga bonds to the film, with four Ga atoms in the film beside it. Both faces' bonding was chosen by counting electrons, to fill every bond and to offset the crystal's polarisation. The cell has one threefold Al atom and three threefold O atoms. The cell began with the bonds of a model of SiO₂ on the polar faces of GaN. That is one of 48 networks that were annealed by switching bonds under a model of springs, with six H atoms on chosen sorts of site. The learned potential PET-MAD relaxed the lowest, and r²SCAN chose among eight for a low energy, a clean gap, a small field in the channel and a usual density. The cell was aged until 47 anneals and pushes with PET-MAD proposed nothing that r²SCAN put 0.01 eV lower. r²SCAN then relaxed its atoms and its period. A real interface has many local structures, and this is only one.", "method": "Plane-wave PAW DFT in our DFT code, with waves that fade out about a cutoff of 510 eV and end at 561, the one k-point (¼, ¼, ¼) and 0.01 eV of Gaussian smearing. The meta-GGA r²SCAN and the screened hybrid HSE06 each relaxed all the atoms, at a fixed lattice. The learned potential PET-MAD, which knows no charge, relaxed 86 starts near this site and proposed 32 forms. Rough neutral single points, and then the relaxed states' orbitals, suggested which charges could be stable with the Fermi level between about -0.9 and 5.3 eV on HSE06's scale below. No charge past ±4 was tried, nor past ±2 in a cell that differs from the clean one only by an O atom or an added H. r²SCAN relaxed the likeliest forms, and some that were built by rule, with the charge +3, +2, +1, 0, −1, −2, −3 or −4. In each charge that it held, it also relaxed any new form among the lowest two that another learned potential found from those forms and 32 or more distortions. That search had two rounds, whose starts and forms are counted together, repeats included. The second had more and other distortions, and handed up to twice as many forms to r²SCAN. HSE06 relaxed the lowest of them and further starts, with the charge +3, +2, +1, 0 or −1. Each charge's lowest state was then solved again, in every functional, with a free spin and a search for lower electronic states. A charge counts only if it stays at the defect. Its periodic images are removed by this study's own solution of Komsa and Pasquarello's model, with a Gaussian charge and a fitted dipole between layers of calculated permittivity, lined up at the far atoms. As a check, HSE06 relaxed each state again in a cell of twice the area, without that search. A layer's band edges are calculated apart, in the same functional on a k-mesh, and lined up by the potential at its inner atoms. They are the bulk material's, and lack a thin layer's confinement, though a monolayer's are those of the lone sheet. A crystal's have r²SCAN's shift from spin–orbit coupling, which nothing else has, and a glass's lie in the tails of its bands. No energy has vibrations or temperature.", "known_errors": "Against 10 measured levels of dangling bonds at Si and SiC under SiO₂, HSE06 was 0.58 eV off on average (28% of the gap). That failed our check, as it did no better between like cases than predicting no change. On Si its +1/0 levels were on average 0.31 eV too low (28%), and its 0/−1 levels 0.13 eV too high (12%). On SiC those of a C adatom over a second-layer C, which may not be the measured centre, were 2.01 eV too high (62%). On the hollow site, which was tried afterwards, its +1/0 level was 0.43 eV too low (13%), and its 0/−1 level 0.92 eV too high (28%). Against 46 measured levels of main-group defects in bulk crystals, placed in the middle of such stacks' channels, HSE06 gave a value for 43, and was 0.13 eV off on average (7% of the gap). That missed our marks, but beat predicting no change between like cases. Against 24 measured levels of transition metals placed likewise, HSE06 was 0.18 eV off on average (13% of the gap). That passed our check. Against 9 measured levels in insulators, which are less surely assigned, HSE06 gave a value for 7, and was 0.54 eV off on average (8% of the insulator's calculated gap), mostly too low. That missed our marks, but beat predicting no change between like cases. Against 36 measured valence offsets at insulators, HSE06 was 0.73 eV off on average (36% of their size), mostly too low. That missed our marks, but beat predicting no change between like cases. HSE06's isotropic hyperfine couplings were a median of 22% from 9 measured ones. That missed our marks, but beat predicting no change between like cases. This stack's HSE06 barrier for holes from Al₀.₂₅Ga₀.₇₅N into amorphous SiO₂, at its (0001) face, is 2.27 eV (70%) under one laboratory's measurement. A 4×4 k-mesh moved r²SCAN's formation energies of seven defects by up to 0.03 eV (about 1%) in a stack on Si that is 12 Å wide, and a Si vacancy's by 0.18 eV (about 5%) in one of 11 Å. The search for forms had one round unless the method says two, and it can miss a lower one, above all in a glass. After one round, a harder search put some charge over 0.1 eV lower in r²SCAN in 18 of 70 random defects, by 0.55 eV on average (19% of those formation energies) and up to 1.3. After two, a third round did so in 8 of 50 others, by 0.47 eV on average (23% of those formation energies) and up to 1.0. A state with fewer than two unpaired electrons had our DFT code's light search for lower electronic states, and its standard one lowered none of 180 such states. In 139 defects, VASP's r²SCAN levels on the same structures differed by 0.02 eV on average (0.8% of the first layer's HSE06 gap).", "notes": ["In HSE06's charge +3, +2, +1, 0 and −1 a neighbouring O has moved into the vacant site and left its own, which makes another defect.", "In HSE06 these atoms have left their sites in the clean stack, by up to 2.4 Å: in charge +3 and +2, O255. The energies and levels of such a charge include that rearrangement.", "In HSE06's charge +2 the defect's rebonding has left Si208 short of a bond, about 4 Å away and 1.1 Å into the amorphous SiO₂ from interface 2, the N face, (000-1), of Al₀.₂₅Ga₀.₇₅N under SiO₂. In charge +2 an unpaired electron is centred there. A carrier on such an atom counts as staying at the defect, but the place given and the model of the images don't follow it there. ", "At a level outside the gap of Al₀.₂₅Ga₀.₇₅N, one of the two charges would in time give its carrier to those bands. It stays at the defect here, since this thin cell's gap is wider or its own atoms hold it."], "conventions": "Edges, levels and orbitals count from each functional's own valence edge of Al₀.₂₅Ga₀.₇₅N, where that layer comes nearest to the defect. A formation energy has the Fermi level there, and exchanges atoms with N₂ molecules. Atoms keep their numbers in the clean stack. The near atoms' places count from the defect's centre, with z across the layers. Each is at its periodic image nearest that, so a bond may cross the cell's edge. An IAO charge is an atom's charge in our DFT code's intrinsic atomic orbitals. A distortion includes any shift of whole layers against each other, which so small a cell can exaggerate.", "the_site_in_the_clean_stack_in_HSE06": {"atoms": [{"atom": "N11", "bonds_angstrom": ["Si 1.782", "Al 1.931", "Ga 1.977", "Ga 1.986"], "bond_angles_degrees": [103.9, 107.3, 108.9, 110.2, 113.2, 113.3], "iao_charge": -0.97}], "distances_between_its_neighbours_angstrom": [2.96, 2.99, 3.15, 3.21, 3.23, 3.27]}, "band_edges_eV": {"HSE06": {"Al₀.₂₅Ga₀.₇₅N": {"valence": 0.0, "conduction": 3.72}, "amorphous SiO₂": {"valence": -0.88, "conduction": 6.59}}, "HISS": {"Al₀.₂₅Ga₀.₇₅N": {"valence": 0.0, "conduction": 4.6}, "amorphous SiO₂": {"valence": -1.08, "conduction": 7.46}}, "TASK": {"Al₀.₂₅Ga₀.₇₅N": {"valence": 0.0, "conduction": 3.68}, "amorphous SiO₂": {"valence": -0.71, "conduction": 7.79}}, "r²SCAN": {"Al₀.₂₅Ga₀.₇₅N": {"valence": 0.0, "conduction": 2.9}, "amorphous SiO₂": {"valence": -0.58, "conduction": 5.78}}, "G₀W₀ from HSE06, in the bulk crystal, on HSE06's scale, with no like correction to the defect's levels": {"known_error": "G₀W₀'s edges aren't shown to be better than the hybrids'. It has no vertex terms or vibrations, its gap of Si is 1.41 eV, or 26% over the 1.12 measured at room temperature, and a start from r²SCAN made seven crystals' gaps 6 to 15% narrower.", "Al₀.₂₅Ga₀.₇₅N": {"valence": -0.83, "conduction": 3.65}}}, "lowest held charges as the Fermi level rises through the gap of Al₀.₂₅Ga₀.₇₅N": {"HSE06": ["+3", "+1", "0"], "HISS": ["+3", "+1", "0", "−1"], "TASK": ["+3", "+1", "0", "−1"], "r²SCAN": ["+3", "+1"]}, "charge_transition_levels": [{"charges": "+3/+2", "eV": {"HSE06": 2.09, "HISS": 2.4, "TASK": 1.78, "r²SCAN": 1.43}, "against Al₀.₂₅Ga₀.₇₅N": {"in the gap": ["HSE06", "HISS", "TASK", "r²SCAN"]}, "in_HSE06": {"both_charges_can_be_the_lowest": false, "mass_weighted_distortion_angstrom_root_u": 6.8, "note": "The two charges differ in their bonds, so the distortion and any relaxation energy include that rebonding, which may have a barrier.", "from the edges of Al₀.₂₅Ga₀.₇₅N, eV": {"over_valence": 2.09, "under_conduction": 1.63}, "from the edges of amorphous SiO₂, eV": {"over_valence": 2.97, "under_conduction": 4.5}, "at the fixed atoms of charge +2": {"vertical_level_eV": 0.4, "relaxation_energy_eV": 1.69}, "eV in a cell of twice the area": 2.18}}, {"charges": "+3/+1", "eV": {"HSE06": 1.36, "HISS": 1.69, "TASK": 1.08, "r²SCAN": 0.79}, "against Al₀.₂₅Ga₀.₇₅N": {"in the gap": ["HSE06", "HISS", "TASK", "r²SCAN"]}, "in_HSE06": {"both_charges_can_be_the_lowest": true, "mass_weighted_distortion_angstrom_root_u": 12.4, "note": "The two charges differ in their bonds, so the distortion and any relaxation energy include that rebonding, which may have a barrier.", "from the edges of Al₀.₂₅Ga₀.₇₅N, eV": {"over_valence": 1.36, "under_conduction": 2.36}, "from the edges of amorphous SiO₂, eV": {"over_valence": 2.24, "under_conduction": 5.24}, "eV in a cell of twice the area": 1.41}}, {"charges": "+2/+1", "eV": {"HSE06": 0.62, "HISS": 0.99, "TASK": 0.37, "r²SCAN": 0.14}, "against Al₀.₂₅Ga₀.₇₅N": {"in the gap": ["HSE06", "HISS", "TASK", "r²SCAN"]}, "in_HSE06": {"both_charges_can_be_the_lowest": false, "mass_weighted_distortion_angstrom_root_u": 12.3, "note": "The two charges differ in their bonds, so the distortion and any relaxation energy include that rebonding, which may have a barrier.", "from the edges of Al₀.₂₅Ga₀.₇₅N, eV": {"over_valence": 0.62, "under_conduction": 3.1}, "from the edges of amorphous SiO₂, eV": {"over_valence": 1.5, "under_conduction": 5.97}, "eV in a cell of twice the area": 0.63}}, {"charges": "+1/0", "eV": {"HSE06": 3.68, "HISS": 4.11, "TASK": 3.17, "r²SCAN": 2.99}, "against Al₀.₂₅Ga₀.₇₅N": {"in the gap": ["HSE06", "HISS", "TASK"], "over the conduction edge": ["r²SCAN"]}, "in_HSE06": {"both_charges_can_be_the_lowest": true, "mass_weighted_distortion_angstrom_root_u": 5.5, "note": "The two charges differ in their bonds, so the distortion and any relaxation energy include that rebonding, which may have a barrier.", "from the edges of Al₀.₂₅Ga₀.₇₅N, eV": {"over_valence": 3.68, "under_conduction": 0.04}, "from the edges of amorphous SiO₂, eV": {"over_valence": 4.56, "under_conduction": 2.92}, "at the fixed atoms of charge 0": {"vertical_level_eV": 1.81, "relaxation_energy_eV": 1.87}, "eV in a cell of twice the area": 3.66}}, {"charges": "0/−1", "eV": {"HSE06": 3.86, "HISS": 4.42, "TASK": 3.61, "r²SCAN": 3.33}, "against Al₀.₂₅Ga₀.₇₅N": {"over the conduction edge": ["HSE06", "r²SCAN"], "in the gap": ["HISS", "TASK"]}, "in_HSE06": {"both_charges_can_be_the_lowest": true, "mass_weighted_distortion_angstrom_root_u": 6.5, "note": "The two charges differ in their bonds, so the distortion and any relaxation energy include that rebonding, which may have a barrier.", "from the edges of Al₀.₂₅Ga₀.₇₅N, eV": {"over_valence": 3.86, "under_conduction": -0.14}, "from the edges of amorphous SiO₂, eV": {"over_valence": 4.74, "under_conduction": 2.74}, "at the fixed atoms of charge −1": {"vertical_level_eV": 2.53, "relaxation_energy_eV": 1.33}, "eV in a cell of twice the area": 3.83}}], "U = E(q+1) + E(q−1) − 2E(q), in eV, by q": {"+2": {"HSE06": -1.47, "HISS": -1.41, "TASK": -1.41, "r²SCAN": -1.29}, "+1": {"HSE06": 3.06, "HISS": 3.12, "TASK": 2.8, "r²SCAN": 2.85}, "0": {"HSE06": 0.18, "HISS": 0.31, "TASK": 0.44, "r²SCAN": 0.34}}, "charge_states": [{"charge": "+3", "formation_energy_eV": {"HSE06": -2.95, "HISS": -3.67, "r²SCAN": -1.07}, "in_HSE06": {"net_spin_moment_mu_B": 0, "atoms": [{"atom": "Si206", "bonds_angstrom": {"O251": 1.586, "O246": 1.591, "O255": 1.645, "O160": 1.714}, "bond_angles_degrees": [99.8, 103.5, 106.2, 108.6, 115.6, 122.3], "iao_charge": 1.81, "iao_charge_in_the_clean_stack": 1.72}, {"atom": "Al23", "bonds_angstrom": {"N38": 1.86, "N5": 1.872, "N8": 1.883, "O160": 1.962}, "bond_angles_degrees": [104.3, 106.2, 108.9, 109.3, 113.3, 114.1], "iao_charge": 1.12, "iao_charge_in_the_clean_stack": 1.07}, {"atom": "Ga24", "bonds_angstrom": {"N12": 1.906, "N39": 1.911, "N6": 1.935}, "bond_angles_degrees": [111.7, 115.4, 120.4], "iao_charge": 0.89, "iao_charge_in_the_clean_stack": 0.83}, {"atom": "Ga27", "bonds_angstrom": {"N42": 1.889, "N14": 1.918, "N13": 2.001, "O160": 2.014}, "bond_angles_degrees": [99.0, 104.1, 106.9, 109.4, 114.0, 121.5], "iao_charge": 0.91, "iao_charge_in_the_clean_stack": 0.86}, {"atom": "Ga157", "bonds_angstrom": {"O158": 1.761, "O159": 1.833, "N12": 1.951, "O255": 2.056}, "bond_angles_degrees": [77.7, 97.6, 102.6, 103.2, 118.3, 139.3], "iao_charge": 1.12, "iao_charge_in_the_clean_stack": 1.11}, {"atom": "O160", "bonds_angstrom": {"Si206": 1.714, "Al23": 1.962, "Ga27": 2.014}, "bond_angles_degrees": [108.6, 112.1, 115.6], "iao_charge": -0.79, "iao_charge_in_the_clean_stack": -0.87}, {"atom": "Si192", "bonds_angstrom": {"O253": 1.587, "O251": 1.613, "O172": 1.7, "N13": 1.789}, "bond_angles_degrees": [96.3, 107.3, 110.0, 112.0, 113.9, 115.8], "iao_charge": 1.72, "iao_charge_in_the_clean_stack": 1.72}, {"atom": "O255", "bonds_angstrom": {"Si206": 1.645, "Si208": 1.842, "Ga157": 2.056}, "bond_angles_degrees": [86.1, 123.4, 139.5], "iao_charge": -0.81, "iao_charge_in_the_clean_stack": -0.91}], "distances_across_the_defect_angstrom": {"Si206–Ga27": 3.03, "Si206–Al23": 3.11, "Si206–Ga24": 3.25, "Al23–Ga27": 3.3, "Al23–Ga24": 3.51, "Ga24–Ga27": 3.63}, "new_bonds_angstrom": {"Al23–O160": 1.96, "Ga27–O160": 2.01, "Ga157–O255": 2.06, "O172–Si192": 1.7, "Si206–O255": 1.65}, "broken_bonds_angstrom": {"Ga157–O160": 3.9, "Si192–O255": 3.54}, "largest_move_of_a_host_atom_angstrom": {"within 5 Å": 2.79, "beyond": 0.4}, "included_correction_for_periodic_images_eV": 1.29, "near_atoms_angstrom": {"O160": [0.19, -0.08, -0.04], "Si206": [0.21, 0.05, -1.75], "Al23": [-0.35, -1.82, 0.68], "Ga27": [1.99, 0.51, 0.67], "Ga24": [-1.51, 1.49, 0.61], "O246": [-1.29, -0.39, -2.06], "O255": [0.78, 1.55, -2.09], "O251": [1.34, -0.91, -2.31], "N5": [-2.03, -2.13, -0.08], "N38": [-0.39, -1.72, 2.54], "N39": [-1.31, 1.28, 2.49], "N42": [1.77, 0.52, 2.54], "Al56": [0.02, 0.04, 3.18], "N8": [0.88, -3.07, 0.0], "N14": [2.27, 2.3, 0.05], "N12": [-0.85, 3.13, -0.11], "N13": [3.14, -0.85, -0.25], "N6": [-3.14, 0.93, -0.28], "Si192": [2.86, -1.3, -1.96], "Si208": [2.19, 2.65, -1.67], "Ga157": [-0.38, 3.25, -2.0], "O172": [2.68, -2.98, -2.15], "O159": [1.32, 3.93, -1.95], "O253": [3.92, -0.75, -3.0], "O158": [-1.03, 3.9, -3.5]}}, "change of HSE06's formation energy in a cell of twice the area, eV": -0.12, "higher_forms_without_the_electronic_search": {"r²SCAN": [{"eV_higher": 1.0, "net_spin_moment_mu_B": 0, "new_bonds_angstrom": {"Al23–O246": 1.94, "Ga27–O246": 2.1, "O172–Si192": 1.73, "Si206–O255": 1.63}, "broken_bonds_angstrom": {"Si192–O255": 2.4, "Si209–O246": 3.69}}, {"eV_higher": 1.56, "net_spin_moment_mu_B": 0, "new_bonds_angstrom": {"Al23–O160": 1.9, "O170–Si206": 1.72}, "broken_bonds_angstrom": {"Ga157–O160": 4.08}}]}}, {"charge": "+2", "formation_energy_eV": {"HSE06": -0.85, "HISS": -1.27, "r²SCAN": 0.36}, "in_HSE06": {"net_spin_moment_mu_B": 1, "atoms": [{"atom": "Si206", "bonds_angstrom": {"O255": 1.54, "O246": 1.599, "O251": 1.609, "O160": 1.758}, "bond_angles_degrees": [102.5, 102.9, 108.9, 110.8, 113.4, 117.0], "iao_charge": 1.79, "iao_charge_in_the_clean_stack": 1.72}, {"atom": "Al23", "bonds_angstrom": {"N38": 1.864, "N5": 1.875, "N8": 1.881, "O160": 1.936}, "bond_angles_degrees": [103.5, 108.2, 109.1, 109.9, 112.6, 113.0], "iao_charge": 1.12, "iao_charge_in_the_clean_stack": 1.07}, {"atom": "Ga24", "bonds_angstrom": {"N12": 1.913, "N39": 1.94, "N6": 1.95, "O160": 2.209}, "bond_angles_degrees": [99.5, 104.3, 108.3, 112.2, 114.6, 116.2], "iao_charge": 0.88, "iao_charge_in_the_clean_stack": 0.83}, {"atom": "Ga27", "bonds_angstrom": {"N14": 1.896, "N42": 1.914, "N13": 1.976, "O160": 2.123}, "bond_angles_degrees": [100.3, 102.1, 108.5, 112.4, 113.9, 118.8], "iao_charge": 0.9, "iao_charge_in_the_clean_stack": 0.86}, {"atom": "Si208", "bonds_angstrom": {"O159": 1.605, "O166": 1.611, "N14": 1.832}, "bond_angles_degrees": [100.1, 106.5, 108.8], "iao_charge": 1.3, "iao_charge_in_the_clean_stack": 1.72}, {"atom": "Ga157", "bonds_angstrom": {"O158": 1.779, "O255": 1.802, "O159": 1.829, "N12": 2.037}, "bond_angles_degrees": [95.4, 99.4, 103.6, 105.7, 114.0, 132.5], "iao_charge": 1.12, "iao_charge_in_the_clean_stack": 1.11}, {"atom": "O160", "bonds_angstrom": {"Si206": 1.758, "Al23": 1.936, "Ga27": 2.123, "Ga24": 2.209}, "bond_angles_degrees": [102.5, 107.1, 110.3, 111.2, 112.5, 113.0], "iao_charge": -0.78, "iao_charge_in_the_clean_stack": -0.87}, {"atom": "Si192", "bonds_angstrom": {"O253": 1.589, "O251": 1.619, "O172": 1.725, "N13": 1.79}, "bond_angles_degrees": [94.3, 108.2, 109.4, 109.8, 115.0, 118.0], "iao_charge": 1.71, "iao_charge_in_the_clean_stack": 1.72}], "distances_across_the_defect_angstrom": {"Si206–Al23": 3.07, "Si206–Ga24": 3.11, "Si206–Ga27": 3.21, "Al23–Ga27": 3.33, "Al23–Ga24": 3.46, "Ga24–Ga27": 3.48}, "new_bonds_angstrom": {"Al23–O160": 1.94, "Ga24–O160": 2.21, "Ga27–O160": 2.12, "Ga157–O255": 1.8, "O172–Si192": 1.72, "Si206–O255": 1.54}, "broken_bonds_angstrom": {"Ga157–O160": 3.83, "Si192–O255": 3.73, "Si208–O255": 2.72}, "largest_move_of_a_host_atom_angstrom": {"within 5 Å": 2.79, "beyond": 0.24}, "hirshfeld_spins": {"Si208": 0.55, "N14": 0.09}, "hyperfine_couplings_MHz": [{"atom": "Si208", "isotope": "Si-29", "isotropic": -974.9, "principal_values": [-1091.0, -917.4, -916.3]}, {"atom": "O166", "isotope": "O-17", "isotropic": -62.9, "principal_values": [-77.3, -56.2, -55.1]}, {"atom": "N14", "isotope": "N-14", "isotropic": 41.5, "principal_values": [37.2, 37.5, 49.7]}, {"atom": "O255", "isotope": "O-17", "isotropic": -26.7, "principal_values": [-38.2, -21.1, -21.0]}], "localised_orbitals": [{"eV": 1.07, "spin": "up", "filling": 1.0, "share_on_the_near_atoms": 0.81, "largest_shares": {"Si208": 0.49, "N14": 0.1}}], "included_correction_for_periodic_images_eV": 0.56, "near_atoms_angstrom": {"O160": [0.02, -0.1, -0.04], "Si206": [-0.1, -0.07, -1.79], "Al23": [-0.4, -1.84, 0.7], "Ga27": [1.94, 0.53, 0.61], "Ga24": [-1.42, 1.46, 0.56], "O255": [0.09, 1.38, -2.28], "O246": [-1.56, -0.64, -2.07], "O251": [1.14, -0.99, -2.25], "N5": [-2.1, -2.22, 0.0], "N39": [-1.3, 1.27, 2.49], "N42": [1.75, 0.51, 2.51], "N38": [-0.4, -1.73, 2.56], "Al56": [0.01, 0.04, 3.17], "N8": [0.85, -3.08, 0.03], "N13": [3.07, -0.85, -0.24], "N6": [-3.1, 0.91, -0.26], "N12": [-0.8, 3.14, -0.11], "N14": [2.34, 2.3, 0.06], "Si192": [2.71, -1.25, -1.95], "Ga157": [-0.25, 3.14, -2.07], "Si208": [2.53, 2.46, -1.75], "O159": [1.5, 3.66, -2.04], "O172": [2.6, -2.96, -2.14], "O253": [3.77, -0.7, -3.0], "O158": [-0.95, 3.91, -3.52], "O166": [4.03, 3.0, -2.01]}}, "change of HSE06's formation energy in a cell of twice the area, eV": -0.04, "higher_forms_without_the_electronic_search": {"r²SCAN": [{"eV_higher": 0.28, "net_spin_moment_mu_B": 1, "new_bonds_angstrom": {"Al23–O160": 1.97, "Ga24–O160": 2.23, "Ga27–O160": 2.02, "O172–Si192": 1.71, "Si206–O255": 1.69}, "broken_bonds_angstrom": {"Ga157–O160": 3.61, "Si192–O255": 2.62}}, {"eV_higher": 0.5, "net_spin_moment_mu_B": 1, "new_bonds_angstrom": {"Al23–O160": 1.81, "Ga24–O160": 1.96, "Ga27–O160": 1.9, "Ga157–O255": 2.03, "O172–Si192": 1.71, "Si206–O255": 1.71}, "broken_bonds_angstrom": {"Ga157–O160": 3.99, "O160–Si206": 3.11, "Si192–O255": 3.51}}, {"eV_higher": 0.58, "net_spin_moment_mu_B": 1, "new_bonds_angstrom": {"Al23–O160": 2.0, "Ga24–O160": 2.15, "Ga27–O160": 2.17}, "broken_bonds_angstrom": {"Ga157–O160": 3.66}}, {"eV_higher": 2.02, "net_spin_moment_mu_B": 1, "new_bonds_angstrom": {"Al23–Si206": 2.55, "Ga24–O160": 1.97, "Ga27–O160": 2.03}, "broken_bonds_angstrom": {"Ga157–O160": 3.29}}, {"eV_higher": 2.59, "net_spin_moment_mu_B": 1}]}}, {"charge": "+1", "formation_energy_eV": {"HSE06": -0.23, "HISS": -0.28, "r²SCAN": 0.5}, "in_HSE06": {"net_spin_moment_mu_B": 0, "atoms": [{"atom": "Si206", "bonds_angstrom": {"O246": 1.62, "O251": 1.65, "O160": 1.832, "Ga157": 2.5}, "bond_angles_degrees": [97.5, 100.2, 101.1, 107.4, 112.0, 132.1], "iao_charge": 1.3, "iao_charge_in_the_clean_stack": 1.72}, {"atom": "Al23", "bonds_angstrom": {"N8": 1.857, "N5": 1.878, "N38": 1.884, "O160": 1.954}, "bond_angles_degrees": [104.7, 107.1, 109.5, 111.3, 111.4, 112.5], "iao_charge": 1.12, "iao_charge_in_the_clean_stack": 1.07}, {"atom": "Ga24", "bonds_angstrom": {"N12": 1.891, "N39": 1.936, "N6": 1.967, "O160": 2.107}, "bond_angles_degrees": [101.4, 105.2, 106.5, 110.4, 114.4, 117.4], "iao_charge": 0.86, "iao_charge_in_the_clean_stack": 0.83}, {"atom": "Ga27", "bonds_angstrom": {"N42": 1.903, "N14": 1.913, "N13": 1.964, "O160": 2.131}, "bond_angles_degrees": [100.3, 102.0, 108.8, 112.9, 113.3, 118.7], "iao_charge": 0.91, "iao_charge_in_the_clean_stack": 0.86}, {"atom": "Ga157", "bonds_angstrom": {"O158": 1.802, "O159": 1.841, "N12": 2.128, "Si206": 2.5}, "bond_angles_degrees": [94.0, 95.0, 96.9, 112.8, 118.4, 133.7], "iao_charge": 0.79, "iao_charge_in_the_clean_stack": 1.11}, {"atom": "O160", "bonds_angstrom": {"Si206": 1.832, "Al23": 1.954, "Ga24": 2.107, "Ga27": 2.131}, "bond_angles_degrees": [100.5, 109.2, 110.1, 110.9, 112.6, 113.0], "iao_charge": -0.77, "iao_charge_in_the_clean_stack": -0.87}], "distances_across_the_defect_angstrom": {"Si206–Ga24": 3.03, "Si206–Al23": 3.16, "Si206–Ga27": 3.27, "Al23–Ga27": 3.35, "Al23–Ga24": 3.38, "Ga24–Ga27": 3.46}, "new_bonds_angstrom": {"Al23–O160": 1.95, "Ga24–O160": 2.11, "Ga27–O160": 2.13, "Ga157–Si206": 2.5}, "broken_bonds_angstrom": {"Ga157–O160": 3.37}, "largest_move_of_a_host_atom_angstrom": {"within 5 Å": 2.79, "beyond": 0.25}, "included_correction_for_periodic_images_eV": 0.14, "near_atoms_angstrom": {"O160": [-0.02, 0.02, 0.02], "Si206": [-0.17, 0.16, -1.81], "Al23": [-0.42, -1.77, 0.68], "Ga27": [1.91, 0.64, 0.68], "Ga24": [-1.45, 1.45, 0.63], "O251": [1.02, -0.92, -2.2], "O246": [-1.59, -0.57, -2.04], "N5": [-2.13, -2.16, 0.01], "N38": [-0.43, -1.68, 2.56], "N13": [3.03, -0.72, -0.2], "N8": [0.8, -3.02, 0.03], "N42": [1.72, 0.58, 2.57], "N39": [-1.34, 1.3, 2.55], "Al56": [-0.01, 0.07, 3.19], "N12": [-0.84, 3.09, -0.07], "N6": [-3.15, 0.93, -0.22], "Si192": [2.61, -0.54, -1.95], "Ga157": [-0.33, 2.64, -2.09], "N14": [2.35, 2.42, 0.16], "O159": [1.31, 3.47, -2.03], "O158": [-0.97, 3.7, -3.39]}}, "change of HSE06's formation energy in a cell of twice the area, eV": -0.03, "higher_forms_without_the_electronic_search": {"r²SCAN": [{"eV_higher": 2.43, "net_spin_moment_mu_B": 0}, {"eV_higher": 2.48, "net_spin_moment_mu_B": 0, "new_bonds_angstrom": {"Al23–O246": 1.91, "Ga27–Si206": 2.47}}, {"eV_higher": 2.86, "net_spin_moment_mu_B": 0, "new_bonds_angstrom": {"Al23–O160": 1.85, "Ga27–O160": 1.89, "Ga157–O255": 2.09, "O172–Si192": 1.69, "Si206–O255": 1.66}, "broken_bonds_angstrom": {"Ga157–O160": 4.14, "Si192–O255": 3.55}}]}}, {"charge": "0", "formation_energy_eV": {"HSE06": 3.45, "HISS": 3.82, "r²SCAN": 3.49}, "in_HSE06": {"net_spin_moment_mu_B": 1, "atoms": [{"atom": "Si206", "bonds_angstrom": {"O246": 1.675, "O251": 1.702, "Ga157": 2.533}, "bond_angles_degrees": [103.7, 106.8, 124.5], "iao_charge": 0.94, "iao_charge_in_the_clean_stack": 1.72}, {"atom": "Al23", "bonds_angstrom": {"O160": 1.818, "N8": 1.876, "N5": 1.894, "N38": 1.909}, "bond_angles_degrees": [101.5, 106.9, 110.1, 110.7, 110.9, 116.7], "iao_charge": 1.14, "iao_charge_in_the_clean_stack": 1.07}, {"atom": "Ga24", "bonds_angstrom": {"N12": 1.901, "O160": 1.937, "N6": 1.992, "N39": 1.993}, "bond_angles_degrees": [95.7, 108.4, 111.4, 112.7, 113.4, 114.9], "iao_charge": 0.89, "iao_charge_in_the_clean_stack": 0.83}, {"atom": "Ga27", "bonds_angstrom": {"O160": 1.927, "N42": 1.93, "N14": 1.938, "N13": 1.988}, "bond_angles_degrees": [97.8, 106.0, 107.0, 109.4, 117.1, 119.6], "iao_charge": 0.93, "iao_charge_in_the_clean_stack": 0.86}, {"atom": "Ga157", "bonds_angstrom": {"O158": 1.82, "O159": 1.854, "N12": 2.225, "Si206": 2.533}, "bond_angles_degrees": [91.4, 93.5, 114.5, 116.4, 117.4, 118.6], "iao_charge": 0.71, "iao_charge_in_the_clean_stack": 1.11}, {"atom": "O160", "bonds_angstrom": {"Al23": 1.818, "Ga27": 1.927, "Ga24": 1.937}, "bond_angles_degrees": [115.2, 118.0, 118.5], "iao_charge": -0.79, "iao_charge_in_the_clean_stack": -0.87}], "distances_across_the_defect_angstrom": {"Al23–Ga27": 3.21, "Al23–Ga24": 3.23, "Ga24–Ga27": 3.26, "Si206–Ga24": 3.7, "Si206–Al23": 3.89, "Si206–Ga27": 4.01}, "new_bonds_angstrom": {"Al23–O160": 1.82, "Ga24–O160": 1.94, "Ga27–O160": 1.93, "Ga157–Si206": 2.53}, "broken_bonds_angstrom": {"Ga157–O160": 3.63, "O160–Si206": 3.07}, "largest_move_of_a_host_atom_angstrom": {"within 5 Å": 3.08, "beyond": 0.17}, "hirshfeld_spins": {"Si206": 0.56, "Ga157": 0.14}, "hyperfine_couplings_MHz": [{"atom": "Ga157", "isotope": "Ga-69", "isotropic": 1296.9, "principal_values": [1261.3, 1272.7, 1356.8]}, {"atom": "Si206", "isotope": "Si-29", "isotropic": -679.3, "principal_values": [-796.4, -625.6, -615.8]}, {"atom": "O251", "isotope": "O-17", "isotropic": -46.2, "principal_values": [-63.6, -38.2, -36.9]}, {"atom": "N12", "isotope": "N-14", "isotropic": 29.0, "principal_values": [27.2, 27.3, 32.5]}], "localised_orbitals": [{"eV": 2.45, "spin": "up", "filling": 1.0, "share_on_the_near_atoms": 0.7, "largest_shares": {"Si206": 0.48, "Ga157": 0.17}}, {"eV": 4.7, "spin": "down", "filling": 0.0, "share_on_the_near_atoms": 0.54, "largest_shares": {"Si206": 0.35, "Ga157": 0.15, "N12": 0.05}}], "included_correction_for_periodic_images_eV": 0.0, "near_atoms_angstrom": {"O160": [0.02, 0.02, 0.34], "Al23": [-0.39, -1.72, 0.7], "Ga24": [-1.35, 1.36, 0.58], "Ga27": [1.83, 0.61, 0.68], "O251": [1.0, -0.93, -2.23], "O246": [-1.62, -0.55, -2.07], "Si206": [-0.24, 0.13, -2.72], "N5": [-2.1, -2.16, 0.02], "N13": [3.02, -0.71, -0.21], "N8": [0.8, -3.02, 0.05], "N38": [-0.42, -1.72, 2.6], "Al56": [0.0, 0.06, 3.17], "N39": [-1.33, 1.3, 2.57], "N12": [-0.82, 3.07, -0.07], "N42": [1.75, 0.57, 2.61], "N6": [-3.12, 0.9, -0.21], "Si192": [2.57, -0.52, -1.94], "N14": [2.36, 2.4, 0.17], "Ga157": [-0.3, 2.6, -2.18], "O159": [1.32, 3.49, -2.02], "O158": [-0.94, 3.75, -3.44]}}, "change of HSE06's formation energy in a cell of twice the area, eV": -0.05, "higher_forms_without_the_electronic_search": {"r²SCAN": [{"eV_higher": 0.35, "net_spin_moment_mu_B": 1, "new_bonds_angstrom": {"Al23–O160": 1.83, "Ga24–O160": 1.96, "Ga157–Si206": 2.5}, "broken_bonds_angstrom": {"Ga157–O160": 3.36}}, {"eV_higher": 0.49, "net_spin_moment_mu_B": 1, "new_bonds_angstrom": {"Al23–O160": 1.9, "Ga27–O160": 1.97, "Ga157–Si206": 2.48}, "broken_bonds_angstrom": {"Ga157–O160": 3.39}}, {"eV_higher": 1.64, "net_spin_moment_mu_B": 1, "new_bonds_angstrom": {"Al23–Si206": 2.59, "Ga24–O160": 2.2}}, {"eV_higher": 1.77, "net_spin_moment_mu_B": 1, "new_bonds_angstrom": {"Ga24–Si206": 2.65}}, {"eV_higher": 2.0, "net_spin_moment_mu_B": 1, "new_bonds_angstrom": {"Al23–O246": 1.98, "Ga27–Si206": 2.5}}]}}, {"charge": "−1", "formation_energy_eV": {"HSE06": 7.31, "HISS": 8.24, "r²SCAN": 6.82}, "in_HSE06": {"net_spin_moment_mu_B": 0, "atoms": [{"atom": "Si206", "bonds_angstrom": {"O251": 1.77, "O246": 1.983, "Ga157": 2.65}, "bond_angles_degrees": [93.5, 102.4, 109.0], "iao_charge": 0.62, "iao_charge_in_the_clean_stack": 1.72}, {"atom": "Al23", "bonds_angstrom": {"O160": 1.804, "N8": 1.874, "N5": 1.891, "N38": 1.916}, "bond_angles_degrees": [101.2, 106.7, 109.5, 110.8, 111.7, 116.9], "iao_charge": 1.15, "iao_charge_in_the_clean_stack": 1.07}, {"atom": "Ga24", "bonds_angstrom": {"N12": 1.86, "O160": 1.936, "N6": 1.952, "N39": 2.02}, "bond_angles_degrees": [95.6, 107.6, 111.3, 112.7, 113.0, 115.1], "iao_charge": 0.89, "iao_charge_in_the_clean_stack": 0.83}, {"atom": "Ga27", "bonds_angstrom": {"O160": 1.91, "N14": 1.94, "N42": 1.943, "N13": 1.992}, "bond_angles_degrees": [97.0, 106.1, 106.7, 109.8, 116.5, 120.7], "iao_charge": 0.94, "iao_charge_in_the_clean_stack": 0.86}, {"atom": "N12", "bonds_angstrom": {"Ga24": 1.86, "Ga19": 1.871, "Ga17": 1.887}, "bond_angles_degrees": [109.7, 111.7, 115.7], "iao_charge": -0.9, "iao_charge_in_the_clean_stack": -0.86}, {"atom": "Ga157", "bonds_angstrom": {"O158": 1.851, "O159": 1.902, "Si206": 2.65}, "bond_angles_degrees": [91.3, 127.3, 127.8], "iao_charge": 0.6, "iao_charge_in_the_clean_stack": 1.11}, {"atom": "O160", "bonds_angstrom": {"Al23": 1.804, "Ga27": 1.91, "Ga24": 1.936}, "bond_angles_degrees": [114.7, 118.6, 119.5], "iao_charge": -0.79, "iao_charge_in_the_clean_stack": -0.87}], "distances_across_the_defect_angstrom": {"Al23–Ga27": 3.21, "Al23–Ga24": 3.22, "Ga24–Ga27": 3.24, "Si206–Al23": 4.2, "Si206–Ga24": 4.2, "Si206–Ga27": 4.43}, "new_bonds_angstrom": {"Al23–O160": 1.8, "Ga24–O160": 1.94, "Ga27–O160": 1.91, "Ga157–Si206": 2.65, "Si179–O246": 1.88}, "broken_bonds_angstrom": {"N12–Ga157": 2.86, "Ga157–O160": 3.88, "O160–Si206": 3.56}, "largest_move_of_a_host_atom_angstrom": {"within 5 Å": 3.12, "beyond": 0.23}, "localised_orbitals": [{"eV": 0.35, "spin": "both", "filling": 1.0, "share_on_the_near_atoms": 0.43, "largest_shares": {"Si206": 0.22, "Ga157": 0.11, "O158": 0.08, "O251": 0.08}}, {"eV": 3.06, "spin": "both", "filling": 1.0, "share_on_the_near_atoms": 0.58, "largest_shares": {"Si206": 0.42, "Ga157": 0.24}}], "included_correction_for_periodic_images_eV": 0.11, "near_atoms_angstrom": {"O160": [0.05, 0.01, 0.38], "Al23": [-0.37, -1.71, 0.72], "Ga24": [-1.32, 1.36, 0.63], "Ga27": [1.83, 0.62, 0.68], "O251": [1.01, -0.93, -2.23], "O246": [-1.87, -0.43, -2.06], "N5": [-2.08, -2.16, 0.05], "N13": [3.03, -0.71, -0.2], "N8": [0.81, -3.01, 0.06], "N6": [-3.05, 0.83, -0.09], "N38": [-0.4, -1.72, 2.63], "Si206": [-0.25, -0.1, -3.16], "N12": [-0.83, 3.08, 0.13], "Al56": [0.02, 0.06, 3.19], "N39": [-1.31, 1.28, 2.65], "N42": [1.77, 0.57, 2.63], "Si192": [2.55, -0.49, -1.94], "N14": [2.37, 2.42, 0.18], "Ga157": [-0.19, 2.48, -2.6], "Ga19": [0.89, 3.62, 0.65], "O159": [1.31, 3.51, -2.04], "Ga17": [-2.1, 4.36, 0.69], "O158": [-0.82, 3.89, -3.63]}}, "change of HSE06's formation energy in a cell of twice the area, eV": -0.08, "higher_forms_without_the_electronic_search": {"r²SCAN": [{"eV_higher": 0.3, "net_spin_moment_mu_B": 0, "new_bonds_angstrom": {"Al23–O160": 1.77, "Ga24–Ga27": 2.45, "Ga24–O160": 1.96, "Ga157–Si206": 2.51}, "broken_bonds_angstrom": {"N6–Ga24": 2.94, "Ga157–O160": 3.38}}, {"eV_higher": 0.62, "net_spin_moment_mu_B": 0, "new_bonds_angstrom": {"Ga21–Ga24": 2.63, "Al23–O160": 1.9, "Ga27–O160": 1.92, "Ga157–Si206": 2.47}, "broken_bonds_angstrom": {"Ga157–O160": 3.36}}, {"eV_higher": 0.9, "net_spin_moment_mu_B": 0, "new_bonds_angstrom": {"Al23–Si206": 2.48, "Ga24–Ga27": 2.67, "Si179–O246": 2.04}}, {"eV_higher": 1.1, "net_spin_moment_mu_B": 0, "new_bonds_angstrom": {"Al23–Ga27": 2.77, "Ga24–Si206": 2.49}}, {"eV_higher": 1.47, "net_spin_moment_mu_B": 0, "new_bonds_angstrom": {"Al23–Ga24": 2.76, "Ga27–Si206": 2.56}, "broken_bonds_angstrom": {"Ga142–O154": 2.55}}]}}], "charges_tried_and_not_held": {"r²SCAN": {"−2": "the charge or a change of bonds went elsewhere in the stack", "−3": "the charge or a change of bonds went elsewhere in the stack", "−4": "the charge or a change of bonds went elsewhere in the stack"}}, "agreement_of_the_functionals": {"formation_energies_of_one_sign": "3 of 5"}, "run_times": ["r²SCAN relaxation in our DFT code, 19 runs (265 to 266 atoms): 43 to 1,728 s each on 16 vCPUs (AMD EPYC, Intel Xeon).", "search of the defect's forms with the learned potential PET-MAD, 2 runs (265 atoms): 212 to 526 s each on 16 vCPUs (AMD EPYC, Intel Xeon).", "r²SCAN single point with a search for lower states in our DFT code (266 atoms): 146 s on 16 vCPUs (AMD EPYC).", "r²SCAN rough single points on the proposed forms in our DFT code, 8 runs (265 atoms): 137 to 177 s each on 16 vCPUs (AMD EPYC 9755, Intel Xeon 6975P-C).", "r²SCAN relaxation in our DFT code, 44 runs (265 to 266 atoms): 13 to 41 s each on one H100.", "relaxations with a learned potential, and not DFT, 10 runs (265 atoms): 10 to 18 s each on one shared H100.", "r²SCAN single point with a search for lower states in our DFT code, 8 runs (265 atoms): 13 to 20 s each on one H100.", "HSE06 relaxation in our DFT code, 11 runs (265 to 531 atoms): 17 to 113 s each on one H100.", "HSE06 single point with a search for lower states in our DFT code (266 atoms): 35 s on one H200.", "HSE06 single point with a search for lower states in our DFT code, 9 runs (265 atoms): 39 to 52 s each on one H100.", "HISS single point with a search for lower states in our DFT code, 6 runs (265 to 266 atoms): 53 to 96 s each on one H100.", "TASK single point with a search for lower states in our DFT code, 5 runs (265 atoms): 13 to 20 s each on one H100.", "TASK single point with a search for lower states in our DFT code (266 atoms): 122 s on 16 vCPUs (AMD EPYC).", "HSE06 relaxation in our DFT code (532 atoms): 41 s on one H200."]}